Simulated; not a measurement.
{"formula": "MgMnV2O6", "space_group": "C2/c", "property": "electric field gradients and quadrupole couplings", "method": {"name": "r²SCAN+U (U = 1.7 eV on Mn and 1 eV on V)", "program": "dft", "known_error": "In our tests on 74 crystals, none a known magnet or with a U, 83 quadrupole couplings lay typically 10% from the measured ones, but small ones can be far off, and in four salts with nearly degenerate d orbitals Fe's Mössbauer splittings were mostly 1.6 to 3 times too large."}, "notes": ["The gradients are for atoms at rest. Vzz is the tensor's principal value of largest size. A coupling is the size of eQVzz/h, for the isotope's tabulated quadrupole moment Q (Stone, IAEA, INDC(NDS)-0833, 2021). A site's number counts its element's sites in the structure's order.", "The gradients are those of the magnetic state, whose order, uneven filling of the orbitals or slight distortion can give a site a gradient or an asymmetry that the structure's symmetry forbids. Where it makes a site's atoms differ, the largest is given. An NQR line leaves out the hyperfine field of that order, which would split it.", "The remaining notes are on the crystal's structure and ground state.", "In our tests on oxides, the gap in r²SCAN with a U missed measured ones by 0.5 eV on average, and was about as often too wide as too narrow.", "r²SCAN+U can choose the wrong magnetic order, or give one to a crystal that really has none."], "caution": "Some of these results are doubtful; see the notes after them.", "structure": {"cell": {"a": 9.797, "b": 8.998, "c": 5.291, "beta": 98.84}, "sites": [["Mg", "4e", 0, 0.2215, 0.25], ["Mn", "4e", 0, 0.591, 0.25], ["V", "8f", 0.1986, 0.0979, 0.7926], ["O", "8f", 0.1125, 0.2373, 0.6097], ["O", "8f", 0.1174, 0.4055, 0.1317], ["O", "8f", 0.1396, 0.0724, 0.1106]], "relaxed_in": "r²SCAN+U (U = 1.7 eV on Mn and 1 eV on V)", "starting_structure": "a calculated one from the Alexandria database"}, "values": {"sites": {"Mg": {"Vzz_1e21_V_per_m2": -0.96, "asymmetry": 0.44, "isotope": "25Mg", "quadrupole_coupling_size_MHz": 4.63, "highest_NQR_line_MHz": 1.34}, "Mn": {"Vzz_1e21_V_per_m2": -2.01, "asymmetry": 0.74, "isotope": "55Mn", "quadrupole_coupling_size_MHz": 16.0, "highest_NQR_line_MHz": 4.43}, "V": {"Vzz_1e21_V_per_m2": -3.47, "asymmetry": 0.95, "Vzz_axis": "at 59° to its shortest bond (to O)", "isotope": "51V", "quadrupole_coupling_size_MHz": 4.37, "highest_NQR_line_MHz": 0.846}, "O1": {"Vzz_1e21_V_per_m2": -3.98, "asymmetry": 0.51, "isotope": "17O", "quadrupole_coupling_size_MHz": 2.46, "highest_NQR_line_MHz": 0.707}, "O2": {"Vzz_1e21_V_per_m2": -2.69, "asymmetry": 0.49, "isotope": "17O", "quadrupole_coupling_size_MHz": 1.66, "highest_NQR_line_MHz": 0.479}, "O3": {"Vzz_1e21_V_per_m2": 3.06, "asymmetry": 0.98, "isotope": "17O", "quadrupole_coupling_size_MHz": 1.9, "highest_NQR_line_MHz": 0.504}}}, "ground_state": {"method": "r²SCAN+U", "program": "dft", "energy_above_hull_meV_per_atom": 67, "magnetic_order": "ferromagnetic"}, "notes_on_the_results": {"notes": ["By Löwdin's projections, V's d orbitals hold 3.26 electrons, and dxy + dx²−y² − (dxz + dyz)/2 − dz² is −0.30, with z along the axis of Vzz. These counts move charge from anions to cations, so they compare only between sites with like neighbours, and to about 0.03 electron. A positive imbalance makes Vzz more positive, but uneven p orbitals, which aren't counted, often outweigh it.", "Where the asymmetry is near 1, Vzz's sign and axis say little.", "The remaining notes are on the crystal's structure and ground state.", "Another structure of this formula, one from the Materials Project in space group Cm, lies 12 meV per atom below the crystal.", "The electrons with a U may settle in several states, and this is the lowest that a search found in this cell."]}, "run_times": {"this_property": ["r²SCAN+U single point with electric field gradients (20 atoms, 224 k-points, spin-polarised): 63 s on 16 vCPUs (Intel Xeon).", "r²SCAN+U single point (20 atoms, 224 k-points, spin-polarised): 31 s on 16 vCPUs (AMD EPYC).", "Together these used 25 vCPU-minutes."]}}